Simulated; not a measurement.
{"subject": "A step of wet etching: the Si–O bond of Si(OSiH₃)F₂–OSiH₃, attacked in water by two HF, with 3 further water molecules", "context": "The cluster is a free molecule that stands for one site of SiO₂, with no lattice to hold it. The etchant is met in concentrated HF. Clusters and etchants are crossed systematically, so this needn't be a workable etch, and one step's rate isn't a film's etch rate.", "cluster_smiles": "F[Si:1](F)(O[SiH3])[O:2][SiH3]", "etchant_smiles": "[FH:3].F", "numbered_atoms": "1 is the centre, 2 leaves it, and 3 or an atom like it attacks. Protons on N, O, S and halogens are free to move, so the names are of the starting forms.", "total_charge": 0, "method": {"search": "A learned potential (OrbMol-v2), with a correction for the solvent that we fitted to DFT, searched at random for the complexes, intermediates and saddles, with protons passing directly or by way of the other molecules. It kept only paths on which the named etchant breaks the named bond, though a water may bind the centre too, and which leave the cluster's other bonds whole. So an attack by another of the molecules, on another bond or on a capping group may be faster. Most of that search ran on a quicker network that we taught to copy the potential, which then refined the lowest. All structures are closed shells, so no path by way of radicals, or of the solid's own electrons and holes, was searched.", "structures_and_vibrations": "B3LYP-D4 in PySCF, in a C-PCM continuum of water with SMD's radii (but at least 2 Å for metals), then converged the lowest candidates, followed each saddle downhill to both its ends by relaxations in short steps, and gave the vibrations, by differences of its forces. Its basis is def2-SVP on H to F, and def2-TZVP on heavier atoms without the main groups' f functions, with diffuse functions on N, chalcogens and halogens. Every structure, vibration and energy here is from DFT or beyond. ", "energies": "Final energies are single points by PySCF, in the def2-TZVPD basis with density fitting, in SMD's continuum of water at 25 °C, with SMD18's radii for Br and I and at least 2 Å for each metal. Elements past Kr have def2's scalar-relativistic core potentials, and there is no other relativity, no spin–orbit coupling and no counterpoise correction. The second continuum is C-PCM, with 1.2 times the van der Waals radii (1.32 Å for H, and at least 2.4 Å for metals) and no surface tensions. The values in a vacuum are on the same structures. There most ions with two or more negative charges don't bind their last electrons, which only the basis holds in. CCSD(T) is a composite estimate of its basis limit in a vacuum, with ωB97M-V's solvation energy added: Hartree–Fock in quadruple zeta, MP2's correlation extrapolated from triple and quadruple zeta (both by PySCF), and Psi4's DLPNO-CCSD(T) less its local MP2 in triple zeta, with its normal cut-offs, but for a tight one on pairs and looser ones on triples. The bases are jun-cc-pV(n+d)Z for H, B to F and Al to Cl, cc-pwCVnZ for the d block, and aug-cc-pwCVnZ less its highest diffuse shell for the heavier p block, with core potentials from Cu on. The d block's outer cores and the heavier p block's d shells are correlated, and other cores are frozen. On 14 small reactions of ours, the local approximation was 0.014 eV (0.6% of their mean size) from canonical CCSD(T) on average, and at most 0.04 eV (3%), and bound every complex a little too weakly.", "charges_and_bond_orders": "Charges, Wiberg's bond orders (both in intrinsic atomic orbitals) and frontier levels are ωB97M-V's in SMD. Atoms are numbered by their lines in that point's own structure, and angles are in degrees.", "free_energies": "A free energy adds to each method's energy the zero-point and thermal terms of a rigid rotor and harmonic oscillator, with Grimme's free-rotor entropy for soft modes, at 1 mol/L. Each state is the lowest arrangement that was found for it, with no symmetry number or entropy of conformers, so values are for one bond. Changes of conformer and of hydrogen bonds, the moves of protons away from an intermediate's centre or within the reactants' and products' complexes, and a metal's uptake of water are all taken to be fast.", "barriers_and_rates": "The barrier is the largest rise in free energy along the path, from the separate reactants, their complex, or any intermediate that is reached before that rise's top. B3LYP-D4, with estimated thermal terms, judges which minima off the path are so reached. But where such a minimum seemed deep enough to raise the barrier, and its way in lay within about 30 kJ/mol of that top, ωB97M-V at 25 °C settles it for all methods. Every method's barrier is along the path that is lowest by ωB97M-V, which needn't be its own lowest. Rates are Eyring's, with no tunnelling or recrossing. The continuum is that of pure water at 25 °C at every temperature, which is a rough stand-in for a hot or concentrated bath, and its own entropy is counted in the energy. Bringing molecules together costs a gas's entropy here, so a barrier from the separate reactants probably grows too fast with temperature, by roughly 15 kJ/mol in 100 K, and these rates give no reliable activation energy."}, "known_errors": "These calculations missed their check against measurements, in every method. On 31 measured rates of molecules in water, ωB97M-V's barriers are 13 kJ/mol (17%) off on average, which is over a hundredfold in rate. It orders 49 of 53 clearly different pairs of molecules' rates rightly, but its differences are about as far off as the measured ones are large. Against 19 etch rates of Si, Ge and their compounds, each taken as one site's barrier, it's 27 kJ/mol (30%) off, and orders only 16 of 21 clear pairs rightly, so it doesn't predict selectivities. Its 22 activation energies are 30 kJ/mol (51%) too low on average. No molecule tested an oxidation, fluoride's attack on Si, or any bond of Si or Ge but Si–O, and nothing tested HfO₂, ZrO₂, a low-k film or any III–V compound but AlN. For Si–O bonds, ωB97M-V's barriers are 13 kJ/mol (19%) too high on average for four methylsiloxanes with H₃O⁺ and OH⁻, but 30 (30%) too low against six etch rates of silica. In our own tests, three new searches in place of the one, with an earlier and less thorough way of following them up, moved 102 barriers by 4 kJ/mol (6%) on average, 13 of them by over 10, and by at most 26. Converging and vibrating the structures again in a triple-zeta basis on every atom moved 21 smaller cases' barriers by 1.2 kJ/mol (1.4%) on average, and by at most 4. The forces leave out the grid's response. Adding it, on a finer grid, moved 34 structures' free energies by 0.3 kJ/mol on average (0.4% of a typical barrier), and by at most 3.", "separate_reactants": {"about": "The zero of every level is the cluster alone at 1 mol/L, and the etchant together with its waters at 1 mol/L, each in the continuum. That leaves out the coming together of HF and HF from a dilute bath, whose free energy is +4 kJ/mol by ωB97M-V at 1 mol/L, from three waters round each.", "cluster": {"centre": "Si2", "centre's_charge": 2.09, "centre's_neighbours": [{"atoms": "Si2–O6", "group": "O(Si), which leaves", "length_ang": 1.59, "bond_order": 0.78, "charge": -1.02, "hydrogen_bonds_accepted": 0}, {"atoms": "Si2–F1", "group": "F", "length_ang": 1.597, "bond_order": 0.64, "charge": -0.58, "hydrogen_bonds_accepted": 0, "angle_from_the_leaving_atom": 109}, {"atoms": "Si2–F3", "group": "F", "length_ang": 1.596, "bond_order": 0.64, "charge": -0.58, "hydrogen_bonds_accepted": 0, "angle_from_the_leaving_atom": 109}, {"atoms": "Si2–O4", "group": "O(Si)", "length_ang": 1.589, "bond_order": 0.78, "charge": -1.02, "hydrogen_bonds_accepted": 0, "angle_from_the_leaving_atom": 115}], "highest_filled_eV": -11.351, "lowest_empty_eV": 0.655, "imaginary_modes_counted_as_real_per_cm": ["36i"]}, "etchant_with_its_waters": {"molecules": "2 HF + 3 H₂O", "highest_filled_eV": -11.835}}, "mechanism": "associative: the centre takes a new group, and the bond breaks afterwards", "lowest_path_found": [{"point": "the reactants' complex", "molecules": "Si₃H₆O₂F₂ + 2 HF + 3 H₂O", "free_energy_at_25_C_kJ_per_mol": {"ωB97M-V": 34.4, "PBE0-D3(BJ)": 35.1, "r²SCAN-D4": 30.2, "LC-ωPBE-D3(BJ)": 34.9, "ωB97M-V in C-PCM": 42.7}, "energy_without_thermal_terms_by_ωB97M-V_kJ_per_mol": -27.7, "centre": "Si2", "centre's_charge": 2.07, "centre's_neighbours": [{"atoms": "Si2–O6", "group": "O(Si), which leaves", "length_ang": 1.589, "bond_order": 0.78, "charge": -1.01, "hydrogen_bonds_accepted": 0}, {"atoms": "Si2–F1", "group": "F", "length_ang": 1.599, "bond_order": 0.64, "charge": -0.57, "hydrogen_bonds_accepted": 0, "angle_from_the_leaving_atom": 110}, {"atoms": "Si2–F3", "group": "F", "length_ang": 1.599, "bond_order": 0.64, "charge": -0.57, "hydrogen_bonds_accepted": 0, "angle_from_the_leaving_atom": 110}, {"atoms": "Si2–O4", "group": "O(Si)", "length_ang": 1.587, "bond_order": 0.78, "charge": -1.01, "hydrogen_bonds_accepted": 0, "angle_from_the_leaving_atom": 113}]}, {"point": "saddle 1", "what": "Between the two ends of its descents, Si2–F8 forms.", "unstable_mode_per_cm": "149i", "that_mode_mostly_changes": ["Si2–F8"], "free_energy_at_25_C_kJ_per_mol": {"ωB97M-V": 41.7, "PBE0-D3(BJ)": 49.6, "r²SCAN-D4": 37.1, "LC-ωPBE-D3(BJ)": 47.5, "ωB97M-V in C-PCM": 59.0}, "energy_without_thermal_terms_by_ωB97M-V_kJ_per_mol": -27.2, "centre": "Si2", "centre's_charge": 2.02, "centre's_neighbours": [{"atoms": "Si2–O6", "group": "O(Si), which leaves", "length_ang": 1.615, "bond_order": 0.75, "charge": -1.01, "hydrogen_bonds_accepted": 0}, {"atoms": "Si2–F1", "group": "F", "length_ang": 1.633, "bond_order": 0.58, "charge": -0.61, "hydrogen_bonds_accepted": 0, "angle_from_the_leaving_atom": 99}, {"atoms": "Si2–F3", "group": "F", "length_ang": 1.608, "bond_order": 0.63, "charge": -0.58, "hydrogen_bonds_accepted": 0, "angle_from_the_leaving_atom": 116}, {"atoms": "Si2–O4", "group": "O(Si)", "length_ang": 1.614, "bond_order": 0.75, "charge": -1.01, "hydrogen_bonds_accepted": 0, "angle_from_the_leaving_atom": 121}, {"atoms": "Si2–F8", "group": "F", "length_ang": 2.22, "bond_order": 0.19, "charge": -0.61, "hydrogen_bonds_accepted": 2, "angle_from_the_leaving_atom": 82}]}, {"point": "intermediate 1", "what": "an adduct", "molecules": "Si₃H₆O₂F₃⁻ + HF + H₃O⁺ + 2 H₂O", "free_energy_at_25_C_kJ_per_mol": {"ωB97M-V": 30.4, "PBE0-D3(BJ)": 36.2, "r²SCAN-D4": 24.1, "LC-ωPBE-D3(BJ)": 35.5, "ωB97M-V in C-PCM": 44.7}, "energy_without_thermal_terms_by_ωB97M-V_kJ_per_mol": -48.9, "centre": "Si2", "centre's_charge": 2.0, "centre's_neighbours": [{"atoms": "Si2–O6", "group": "O(Si), which leaves", "length_ang": 1.668, "bond_order": 0.67, "charge": -1.0, "hydrogen_bonds_accepted": 1}, {"atoms": "Si2–F1", "group": "F", "length_ang": 1.635, "bond_order": 0.61, "charge": -0.59, "hydrogen_bonds_accepted": 0, "angle_from_the_leaving_atom": 121}, {"atoms": "Si2–F3", "group": "F", "length_ang": 1.714, "bond_order": 0.49, "charge": -0.62, "hydrogen_bonds_accepted": 0, "angle_from_the_leaving_atom": 91}, {"atoms": "Si2–O4", "group": "O(Si)", "length_ang": 1.68, "bond_order": 0.65, "charge": -0.99, "hydrogen_bonds_accepted": 1, "angle_from_the_leaving_atom": 119}, {"atoms": "Si2–F9", "group": "F", "length_ang": 1.695, "bond_order": 0.51, "charge": -0.62, "hydrogen_bonds_accepted": 1, "angle_from_the_leaving_atom": 90}]}, {"point": "saddle 2", "what": "Between the two ends of its descents, H21 moves from O10 to F9 and H24 moves from O11 to O6.", "unstable_mode_per_cm": "400i", "that_mode_mostly_changes": ["O11–H24", "O6–H24"], "free_energy_at_25_C_kJ_per_mol": {"ωB97M-V": 39.8, "PBE0-D3(BJ)": 44.1, "r²SCAN-D4": 32.6, "LC-ωPBE-D3(BJ)": 42.0, "ωB97M-V in C-PCM": 49.8}, "energy_without_thermal_terms_by_ωB97M-V_kJ_per_mol": -23.8, "note": "By ωB97M-V, with the thermal terms, it lies under a neighbouring minimum, and so is no barrier from that side.", "centre": "Si2", "centre's_charge": 2.02, "centre's_neighbours": [{"atoms": "Si2–O6", "group": "OH(Si), which leaves", "length_ang": 1.84, "bond_order": 0.45, "charge": -0.9, "hydrogen_bonds_accepted": 0}, {"atoms": "Si2–F1", "group": "F", "length_ang": 1.625, "bond_order": 0.61, "charge": -0.59, "hydrogen_bonds_accepted": 0, "angle_from_the_leaving_atom": 87}, {"atoms": "Si2–F3", "group": "F", "length_ang": 1.631, "bond_order": 0.6, "charge": -0.58, "hydrogen_bonds_accepted": 0, "angle_from_the_leaving_atom": 87}, {"atoms": "Si2–O4", "group": "O(Si)", "length_ang": 1.627, "bond_order": 0.72, "charge": -1.02, "hydrogen_bonds_accepted": 0, "angle_from_the_leaving_atom": 93}, {"atoms": "Si2–F8", "group": "F", "length_ang": 1.69, "bond_order": 0.53, "charge": -0.6, "hydrogen_bonds_accepted": 1, "angle_from_the_leaving_atom": 174}], "other_changing_bonds": [{"atoms": "O6–H24", "length_ang": 1.176, "bond_order": 0.44}, {"atoms": "F9–H21", "length_ang": 1.059, "bond_order": 0.49}, {"atoms": "O10–H21", "length_ang": 1.32, "bond_order": 0.33}, {"atoms": "O11–H24", "length_ang": 1.243, "bond_order": 0.38}]}, {"point": "intermediate 2", "what": "an adduct", "molecules": "Si₃H₇O₂F₃ + HF + 3 H₂O", "free_energy_at_25_C_kJ_per_mol": {"ωB97M-V": 40.8, "PBE0-D3(BJ)": 45.4, "r²SCAN-D4": 38.9, "LC-ωPBE-D3(BJ)": 42.7, "ωB97M-V in C-PCM": 47.8}, "energy_without_thermal_terms_by_ωB97M-V_kJ_per_mol": -27.6, "note": "It's the same molecule as intermediate 5, but for its conformer and any protons away from the centre, with a like group named as the one that leaves. So no saddle need be crossed between them.", "centre": "Si2", "centre's_charge": 2.03, "centre's_neighbours": [{"atoms": "Si2–O6", "group": "OH(Si), which leaves", "length_ang": 1.853, "bond_order": 0.43, "charge": -0.85, "hydrogen_bonds_accepted": 0}, {"atoms": "Si2–F1", "group": "F", "length_ang": 1.668, "bond_order": 0.56, "charge": -0.62, "hydrogen_bonds_accepted": 0, "angle_from_the_leaving_atom": 179}, {"atoms": "Si2–F3", "group": "F", "length_ang": 1.632, "bond_order": 0.59, "charge": -0.57, "hydrogen_bonds_accepted": 1, "angle_from_the_leaving_atom": 87}, {"atoms": "Si2–O4", "group": "O(Si)", "length_ang": 1.636, "bond_order": 0.7, "charge": -1.02, "hydrogen_bonds_accepted": 0, "angle_from_the_leaving_atom": 86}, {"atoms": "Si2–F9", "group": "F", "length_ang": 1.62, "bond_order": 0.62, "charge": -0.59, "hydrogen_bonds_accepted": 0, "angle_from_the_leaving_atom": 88}]}, {"point": "saddle 3", "what": "Between the two ends of its descents, Si2–O6 breaks.", "unstable_mode_per_cm": "162i", "that_mode_mostly_changes": ["Si2–O6"], "free_energy_at_25_C_kJ_per_mol": {"ωB97M-V": 47.7, "PBE0-D3(BJ)": 56.2, "r²SCAN-D4": 48.3, "LC-ωPBE-D3(BJ)": 55.6, "ωB97M-V in C-PCM": 54.4}, "energy_without_thermal_terms_by_ωB97M-V_kJ_per_mol": -22.7, "centre": "Si2", "centre's_charge": 2.07, "centre's_neighbours": [{"atoms": "Si2–O6", "group": "OH(Si), which leaves", "length_ang": 2.234, "bond_order": 0.23, "charge": -0.87, "hydrogen_bonds_accepted": 0}, {"atoms": "Si2–F1", "group": "F", "length_ang": 1.625, "bond_order": 0.6, "charge": -0.6, "hydrogen_bonds_accepted": 0, "angle_from_the_leaving_atom": 175}, {"atoms": "Si2–F3", "group": "F", "length_ang": 1.603, "bond_order": 0.63, "charge": -0.57, "hydrogen_bonds_accepted": 0, "angle_from_the_leaving_atom": 80}, {"atoms": "Si2–O4", "group": "O(Si)", "length_ang": 1.602, "bond_order": 0.77, "charge": -1.01, "hydrogen_bonds_accepted": 0, "angle_from_the_leaving_atom": 84}, {"atoms": "Si2–F9", "group": "F", "length_ang": 1.598, "bond_order": 0.64, "charge": -0.57, "hydrogen_bonds_accepted": 0, "angle_from_the_leaving_atom": 81}]}, {"point": "the products' complex", "molecules": "Si₂H₃OF₄⁻ + SiH₄O + H₃O⁺ + 2 H₂O", "free_energy_at_25_C_kJ_per_mol": {"ωB97M-V": 10.9, "PBE0-D3(BJ)": 18.4, "r²SCAN-D4": 7.9, "LC-ωPBE-D3(BJ)": 19.5, "ωB97M-V in C-PCM": 25.9}, "energy_without_thermal_terms_by_ωB97M-V_kJ_per_mol": -65.7, "centre": "Si2", "centre's_charge": 2.04, "centre's_neighbours": [{"atoms": "Si2–O6", "group": "OH(Si), which leaves", "length_ang": 3.711, "bond_order": 0, "charge": -0.86, "hydrogen_bonds_accepted": 1}, {"atoms": "Si2–F1", "group": "F", "length_ang": 1.647, "bond_order": 0.57, "charge": -0.58, "hydrogen_bonds_accepted": 1}, {"atoms": "Si2–F3", "group": "F", "length_ang": 1.689, "bond_order": 0.52, "charge": -0.63, "hydrogen_bonds_accepted": 0}, {"atoms": "Si2–O4", "group": "O(Si)", "length_ang": 1.658, "bond_order": 0.68, "charge": -1.01, "hydrogen_bonds_accepted": 1}, {"atoms": "Si2–F8", "group": "F", "length_ang": 1.63, "bond_order": 0.61, "charge": -0.59, "hydrogen_bonds_accepted": 0}, {"atoms": "Si2–F9", "group": "F", "length_ang": 1.697, "bond_order": 0.51, "charge": -0.61, "hydrogen_bonds_accepted": 1}]}], "barrier": {"at_25_C_kJ_per_mol": {"ωB97M-V": 47.7, "PBE0-D3(BJ)": 56.2, "r²SCAN-D4": 48.3, "LC-ωPBE-D3(BJ)": 55.6, "ωB97M-V in C-PCM": 59.0}, "range_over_the_methods_kJ_per_mol": 11.3, "that_range_as_percent_of_ωB97M-V's_barrier": 24, "by_ωB97M-V_it_runs": "from the separate reactants to saddle 3", "its_parts_by_ωB97M-V_kJ_per_mol": {"energy_in_a_vacuum": -11.4, "the_continuum": -11.3, "zero_point_energy": 11.3, "thermal_enthalpy": -0.7, "minus_T_times_entropy": 59.8}, "the_same_rise_by_the_structures'_B3LYP-D4_kJ_per_mol": 66.6}, "rates": [{"celsius": 25, "barrier_by_ωB97M-V_kJ_per_mol": 47.7, "log10_of_the_rate_per_second_with_1_mol_per_L_of_etchant_with_its_parts_together": {"ωB97M-V": 4.4, "PBE0-D3(BJ)": 2.9, "r²SCAN-D4": 4.3, "LC-ωPBE-D3(BJ)": 3.0, "ωB97M-V in C-PCM": 2.5}}, {"celsius": 80, "barrier_by_ωB97M-V_kJ_per_mol": 58.6, "log10_of_the_rate_per_second_with_1_mol_per_L_of_etchant_with_its_parts_together": {"ωB97M-V": 4.2, "PBE0-D3(BJ)": 2.9, "r²SCAN-D4": 4.1, "LC-ωPBE-D3(BJ)": 3.0, "ωB97M-V in C-PCM": 2.5}}], "another_path": {"mechanism": "associative: the centre takes a new group, and the bond breaks afterwards", "points": ["the reactants' complex", "saddle 1", "intermediate 1", {"point": "saddle 4", "what": "Between the two ends of its descents, Si2–F8 forms, H21 moves from F8 to O10 and H25 moves from O11 to O6.", "unstable_mode_per_cm": "394i", "that_mode_mostly_changes": ["O11–H25", "O6–H25"], "free_energy_at_25_C_kJ_per_mol": {"ωB97M-V": 48.7, "PBE0-D3(BJ)": 60.1, "r²SCAN-D4": 44.8, "LC-ωPBE-D3(BJ)": 56.0, "ωB97M-V in C-PCM": 61.0}, "energy_without_thermal_terms_by_ωB97M-V_kJ_per_mol": -15.2, "centre": "Si2", "centre's_charge": 1.99, "centre's_neighbours": [{"atoms": "Si2–O6", "group": "OH(Si), which leaves", "length_ang": 1.789, "bond_order": 0.49, "charge": -0.89, "hydrogen_bonds_accepted": 0}, {"atoms": "Si2–F1", "group": "F", "length_ang": 1.675, "bond_order": 0.53, "charge": -0.6, "hydrogen_bonds_accepted": 0, "angle_from_the_leaving_atom": 86}, {"atoms": "Si2–F3", "group": "F", "length_ang": 1.657, "bond_order": 0.57, "charge": -0.61, "hydrogen_bonds_accepted": 0, "angle_from_the_leaving_atom": 157}, {"atoms": "Si2–O4", "group": "O(Si)", "length_ang": 1.65, "bond_order": 0.67, "charge": -1.03, "hydrogen_bonds_accepted": 0, "angle_from_the_leaving_atom": 101}, {"atoms": "Si2–F8", "group": "FH", "length_ang": 2.527, "bond_order": 0.11, "charge": -0.54, "hydrogen_bonds_accepted": 0, "angle_from_the_leaving_atom": 79}, {"atoms": "Si2–F9", "group": "F", "length_ang": 1.655, "bond_order": 0.56, "charge": -0.62, "hydrogen_bonds_accepted": 0, "angle_from_the_leaving_atom": 87}], "other_changing_bonds": [{"atoms": "O6–H25", "length_ang": 1.178, "bond_order": 0.44}, {"atoms": "F8–H21", "length_ang": 1.014, "bond_order": 0.55}, {"atoms": "O10–H21", "length_ang": 1.41, "bond_order": 0.26}, {"atoms": "O11–H25", "length_ang": 1.239, "bond_order": 0.39}]}, {"point": "intermediate 3", "what": "an adduct", "molecules": "Si₃H₇O₂F₄⁻ + H₃O⁺ + 2 H₂O", "free_energy_at_25_C_kJ_per_mol": {"ωB97M-V": 14.2, "PBE0-D3(BJ)": 31.4, "r²SCAN-D4": 15.2, "LC-ωPBE-D3(BJ)": 22.6, "ωB97M-V in C-PCM": 31.6}, "energy_without_thermal_terms_by_ωB97M-V_kJ_per_mol": -65.9, "note": "It's the same molecule as intermediate 4, but for its conformer and any protons away from the centre, with a like group named as the one that leaves. So no saddle need be crossed between them.", "centre": "Si2", "centre's_charge": 1.98, "centre's_neighbours": [{"atoms": "Si2–O6", "group": "OH(Si), which leaves", "length_ang": 1.952, "bond_order": 0.35, "charge": -0.82, "hydrogen_bonds_accepted": 0}, {"atoms": "Si2–F1", "group": "F", "length_ang": 1.676, "bond_order": 0.52, "charge": -0.64, "hydrogen_bonds_accepted": 0, "angle_from_the_leaving_atom": 86}, {"atoms": "Si2–F3", "group": "F", "length_ang": 1.686, "bond_order": 0.53, "charge": -0.64, "hydrogen_bonds_accepted": 0, "angle_from_the_leaving_atom": 87}, {"atoms": "Si2–O4", "group": "O(Si)", "length_ang": 1.77, "bond_order": 0.52, "charge": -0.98, "hydrogen_bonds_accepted": 1, "angle_from_the_leaving_atom": 88}, {"atoms": "Si2–F8", "group": "F", "length_ang": 1.673, "bond_order": 0.54, "charge": -0.63, "hydrogen_bonds_accepted": 0, "angle_from_the_leaving_atom": 178}, {"atoms": "Si2–F9", "group": "F", "length_ang": 1.7, "bond_order": 0.49, "charge": -0.62, "hydrogen_bonds_accepted": 0, "angle_from_the_leaving_atom": 85}]}, {"point": "saddle 5", "what": "Between the two ends of its descents, Si2–O6 breaks.", "unstable_mode_per_cm": "60i", "that_mode_mostly_changes": ["Si2–O6"], "free_energy_at_25_C_kJ_per_mol": {"ωB97M-V": 29.2, "PBE0-D3(BJ)": 43.2, "r²SCAN-D4": 30.2, "LC-ωPBE-D3(BJ)": 38.4, "ωB97M-V in C-PCM": 45.8}, "energy_without_thermal_terms_by_ωB97M-V_kJ_per_mol": -45.2, "centre": "Si2", "centre's_charge": 2.03, "centre's_neighbours": [{"atoms": "Si2–O6", "group": "OH(Si), which leaves", "length_ang": 2.946, "bond_order": 0.05, "charge": -0.9, "hydrogen_bonds_accepted": 0}, {"atoms": "Si2–F1", "group": "F", "length_ang": 1.668, "bond_order": 0.54, "charge": -0.63, "hydrogen_bonds_accepted": 0, "angle_from_the_leaving_atom": 78}, {"atoms": "Si2–F3", "group": "F", "length_ang": 1.65, "bond_order": 0.59, "charge": -0.61, "hydrogen_bonds_accepted": 0, "angle_from_the_leaving_atom": 73}, {"atoms": "Si2–O4", "group": "O(Si)", "length_ang": 1.706, "bond_order": 0.61, "charge": -0.98, "hydrogen_bonds_accepted": 1, "angle_from_the_leaving_atom": 76}, {"atoms": "Si2–F8", "group": "F", "length_ang": 1.63, "bond_order": 0.59, "charge": -0.61, "hydrogen_bonds_accepted": 0, "angle_from_the_leaving_atom": 174}, {"atoms": "Si2–F9", "group": "F", "length_ang": 1.687, "bond_order": 0.53, "charge": -0.62, "hydrogen_bonds_accepted": 0, "angle_from_the_leaving_atom": 89}]}, "the products' complex"], "barrier_at_25_C_kJ_per_mol": {"ωB97M-V": 48.7, "PBE0-D3(BJ)": 60.1, "r²SCAN-D4": 44.8, "LC-ωPBE-D3(BJ)": 56.0, "ωB97M-V in C-PCM": 61.0}}, "other_minima": [{"point": "intermediate 4", "what": "an adduct", "molecules": "Si₃H₇O₂F₄⁻ + H₃O⁺ + 2 H₂O", "energy_without_thermal_terms_by_ωB97M-V_kJ_per_mol": -61.8, "note": "It's the same molecule as intermediate 3, but for its conformer and any protons away from the centre, with a like group named as the one that leaves. So no saddle need be crossed between them.", "centre": "Si2", "centre's_charge": 1.98, "centre's_neighbours": [{"atoms": "Si2–O6", "group": "O(Si), which leaves", "length_ang": 1.778, "bond_order": 0.51, "charge": -0.97, "hydrogen_bonds_accepted": 1}, {"atoms": "Si2–F1", "group": "F", "length_ang": 1.687, "bond_order": 0.53, "charge": -0.64, "hydrogen_bonds_accepted": 0, "angle_from_the_leaving_atom": 175}, {"atoms": "Si2–F3", "group": "F", "length_ang": 1.674, "bond_order": 0.54, "charge": -0.63, "hydrogen_bonds_accepted": 0, "angle_from_the_leaving_atom": 93}, {"atoms": "Si2–O4", "group": "OH(Si)", "length_ang": 1.926, "bond_order": 0.36, "charge": -0.82, "hydrogen_bonds_accepted": 0, "angle_from_the_leaving_atom": 88}, {"atoms": "Si2–F8", "group": "F", "length_ang": 1.699, "bond_order": 0.49, "charge": -0.62, "hydrogen_bonds_accepted": 0, "angle_from_the_leaving_atom": 89}, {"atoms": "Si2–F9", "group": "F", "length_ang": 1.678, "bond_order": 0.52, "charge": -0.64, "hydrogen_bonds_accepted": 0, "angle_from_the_leaving_atom": 89}]}, {"point": "intermediate 5", "what": "an adduct", "molecules": "Si₃H₇O₂F₃ + HF + 3 H₂O", "free_energy_at_25_C_kJ_per_mol": {"ωB97M-V": 39.3, "PBE0-D3(BJ)": 44.9, "r²SCAN-D4": 35.8, "LC-ωPBE-D3(BJ)": 44.2, "ωB97M-V in C-PCM": 47.3}, "energy_without_thermal_terms_by_ωB97M-V_kJ_per_mol": -31.0, "note": "It's the same molecule as intermediate 2, but for its conformer and any protons away from the centre, with a like group named as the one that leaves. So no saddle need be crossed between them.", "centre": "Si2", "centre's_charge": 2.02, "centre's_neighbours": [{"atoms": "Si2–O6", "group": "O(Si), which leaves", "length_ang": 1.638, "bond_order": 0.69, "charge": -1.01, "hydrogen_bonds_accepted": 0}, {"atoms": "Si2–F1", "group": "F", "length_ang": 1.622, "bond_order": 0.61, "charge": -0.59, "hydrogen_bonds_accepted": 0, "angle_from_the_leaving_atom": 123}, {"atoms": "Si2–F3", "group": "F", "length_ang": 1.673, "bond_order": 0.55, "charge": -0.62, "hydrogen_bonds_accepted": 0, "angle_from_the_leaving_atom": 94}, {"atoms": "Si2–O4", "group": "OH(Si)", "length_ang": 1.841, "bond_order": 0.44, "charge": -0.87, "hydrogen_bonds_accepted": 0, "angle_from_the_leaving_atom": 87}, {"atoms": "Si2–F8", "group": "F", "length_ang": 1.631, "bond_order": 0.59, "charge": -0.58, "hydrogen_bonds_accepted": 1, "angle_from_the_leaving_atom": 121}]}, {"point": "intermediate 6", "what": "an adduct", "molecules": "Si₃H₈O₂F₄ + 3 H₂O", "free_energy_at_25_C_kJ_per_mol": {"ωB97M-V": 9.8, "PBE0-D3(BJ)": 26.4, "r²SCAN-D4": 10.9, "LC-ωPBE-D3(BJ)": 17.4, "ωB97M-V in C-PCM": 19.1}, "energy_without_thermal_terms_by_ωB97M-V_kJ_per_mol": -69.7, "centre": "Si2", "centre's_charge": 1.99, "centre's_neighbours": [{"atoms": "Si2–O6", "group": "OH(Si), which leaves", "length_ang": 1.881, "bond_order": 0.4, "charge": -0.84, "hydrogen_bonds_accepted": 0}, {"atoms": "Si2–F1", "group": "F", "length_ang": 1.669, "bond_order": 0.55, "charge": -0.63, "hydrogen_bonds_accepted": 0, "angle_from_the_leaving_atom": 176}, {"atoms": "Si2–F3", "group": "F", "length_ang": 1.667, "bond_order": 0.55, "charge": -0.63, "hydrogen_bonds_accepted": 0, "angle_from_the_leaving_atom": 89}, {"atoms": "Si2–O4", "group": "OH(Si)", "length_ang": 1.865, "bond_order": 0.41, "charge": -0.85, "hydrogen_bonds_accepted": 0, "angle_from_the_leaving_atom": 87}, {"atoms": "Si2–F8", "group": "F", "length_ang": 1.665, "bond_order": 0.53, "charge": -0.63, "hydrogen_bonds_accepted": 0, "angle_from_the_leaving_atom": 87}, {"atoms": "Si2–F9", "group": "F", "length_ang": 1.688, "bond_order": 0.5, "charge": -0.61, "hydrogen_bonds_accepted": 0, "angle_from_the_leaving_atom": 86}]}], "ways_into_side_wells": [{"from": "intermediate 3", "to": "intermediate 6", "point": "saddle 6", "what": "Between the two ends of its descents, H21 moves from O11 to O4.", "unstable_mode_per_cm": "469i", "that_mode_mostly_changes": ["O4–H21", "O11–H21"], "free_energy_at_25_C_kJ_per_mol": {"ωB97M-V": 11.0, "PBE0-D3(BJ)": 25.4, "r²SCAN-D4": 9.1, "LC-ωPBE-D3(BJ)": 16.5, "ωB97M-V in C-PCM": 24.7}, "energy_without_thermal_terms_by_ωB97M-V_kJ_per_mol": -62.8, "note": "By ωB97M-V, with the thermal terms, it lies under a neighbouring minimum, and so is no barrier from that side.", "centre": "Si2", "centre's_charge": 1.98, "centre's_neighbours": [{"atoms": "Si2–O6", "group": "OH(Si), which leaves", "length_ang": 1.905, "bond_order": 0.38, "charge": -0.83, "hydrogen_bonds_accepted": 0}, {"atoms": "Si2–F1", "group": "F", "length_ang": 1.693, "bond_order": 0.49, "charge": -0.62, "hydrogen_bonds_accepted": 0, "angle_from_the_leaving_atom": 86}, {"atoms": "Si2–F3", "group": "F", "length_ang": 1.669, "bond_order": 0.54, "charge": -0.63, "hydrogen_bonds_accepted": 0, "angle_from_the_leaving_atom": 179}, {"atoms": "Si2–O4", "group": "O(Si)", "length_ang": 1.817, "bond_order": 0.46, "charge": -0.91, "hydrogen_bonds_accepted": 1, "angle_from_the_leaving_atom": 87}, {"atoms": "Si2–F8", "group": "F", "length_ang": 1.678, "bond_order": 0.54, "charge": -0.64, "hydrogen_bonds_accepted": 0, "angle_from_the_leaving_atom": 88}, {"atoms": "Si2–F9", "group": "F", "length_ang": 1.672, "bond_order": 0.53, "charge": -0.64, "hydrogen_bonds_accepted": 0, "angle_from_the_leaving_atom": 86}], "other_changing_bonds": [{"atoms": "O4–H21", "length_ang": 1.206, "bond_order": 0.41}, {"atoms": "O11–H21", "length_ang": 1.206, "bond_order": 0.42}]}], "net_reaction": {"about": "That bond's reaction with the neutral reagent, between separate molecules in the continuum with no explicit water, each at 1 mol/L but for water, which is pure. Against eight measured equilibria, ωB97M-V's net reactions are 28 kJ/mol (109%) too favourable for the four in which HF replaces a borate's OH, and 6 (47%) off on average for the rest. Against the NBS tables (Wagman et al., J. Phys. Chem. Ref. Data 11, Suppl. 2, 1982), ωB97M-V in SMD hydrates a lone HF 14 kJ/mol (43%) too weakly, and a water 4 kJ/mol (16%) too strongly, which by itself makes the side with HF too high.", "smiles": "F + F[Si](F)(O[SiH3])O[SiH3] >> F[Si](F)(F)O[SiH3] + O[SiH3]", "free_energy_at_25_C_kJ_per_mol": {"ωB97M-V": -13.7, "PBE0-D3(BJ)": -11.6, "r²SCAN-D4": -17.3, "LC-ωPBE-D3(BJ)": -9.1, "CCSD(T)": -13.4, "ωB97M-V in C-PCM": -10.6}, "energy_without_thermal_terms_by_ωB97M-V_kJ_per_mol": -11.5}, "other_saddles_or_held_points": {"about": "These are the structures' own B3LYP-D4 energies, with no thermal terms, above the reactants' complex. None is on the paths above.", "list": [{"between": ["intermediate 3", "an adduct"], "is_a_saddle": true, "energy_kJ_per_mol": 10.7, "changing_bonds_ang": ["O–H 1.29", "O–H 1.14"]}, {"between": ["intermediate 5", "intermediate 1"], "is_a_saddle": true, "energy_kJ_per_mol": 17.1, "changing_bonds_ang": ["O–H 1.18", "F–H 1.07", "O–H 1.30", "O–H 1.23"]}, {"between": ["intermediate 5", "intermediate 4"], "is_a_saddle": true, "energy_kJ_per_mol": 23.9, "changing_bonds_ang": ["Si–F 2.69", "F–H 1.01", "O–H 1.43"]}]}, "starts_in_the_search": 8905, "series": ["Si–OSiH₃, with F or OSiH₃ on the centre, in which what changes is the number of OSiH₃ groups on the centre", "Si(OSiH₃)–OSiH₃, with OH or F on the centre, in which what changes is the number of F groups on the centre", "Si(OSiH₃)F₂–OSiH₃ with each etchant"], "structures_ang": {"the separate cluster": ["F 0.261 2.665 0.626", "Si -0.542 1.388 0.104", "F -1.991 1.951 -0.260", "O 0.155 0.840 -1.214", "Si 0.895 -0.224 -2.245", "O -0.681 0.331 1.283", "Si -0.407 -1.057 2.145", "H 0.279 -0.064 -3.579", "H 0.693 -1.600 -1.737", "H 2.336 0.105 -2.293", "H 0.588 -1.880 1.422", "H 0.105 -0.674 3.479", "H -1.691 -1.781 2.269"], "the reactants' complex": ["F 0.299 2.159 2.642", "Si 0.181 0.995 1.553", "F -0.030 -0.335 2.416", "O -1.087 1.244 0.632", "Si -2.487 1.988 0.147", "O 1.533 0.884 0.726", "Si 3.162 0.650 0.519", "F 1.776 -1.695 -1.326", "F -1.971 -0.413 -2.109", "O 0.323 0.284 -2.367", "O -2.019 -2.075 0.069", "O 0.534 -2.693 0.452", "H -2.783 3.086 1.096", "H -2.282 2.530 -1.212", "H -3.577 0.990 0.165", "H 3.878 1.669 1.322", "H 3.524 -0.705 0.986", "H 3.466 0.825 -0.915", "H 0.900 -0.421 -1.982", "H -2.056 -1.461 -0.696", "H -1.000 -0.103 -2.214", "H 0.495 1.078 -1.835", "H -0.435 -2.454 0.344", "H -2.387 -1.574 0.812", "H 0.803 -2.331 1.312", "H 1.241 -2.122 -0.535"], "saddle 1": ["F -0.735 -4.176 -0.287", "Si -0.392 -2.591 -0.094", "F -0.525 -2.558 1.508", "O -1.620 -1.955 -0.926", "Si -2.254 -0.491 -1.373", "O 1.111 -2.575 -0.684", "Si 2.367 -1.534 -0.975", "F 0.060 -0.457 0.313", "F 1.559 2.280 2.266", "O 0.668 1.900 -0.158", "O 0.889 0.044 2.737", "O -1.401 3.300 -0.694", "H -3.422 -0.804 -2.229", "H -1.272 0.292 -2.155", "H -2.709 0.275 -0.192", "H 2.890 -0.963 0.285", "H 1.956 -0.460 -1.905", "H 3.423 -2.354 -1.613", "H 0.391 0.918 -0.030", "H 1.266 1.300 2.534", "H 1.037 2.194 0.723", "H -0.174 2.458 -0.366", "H 0.159 0.001 3.375", "H 0.515 -0.259 1.863", "H -2.196 2.931 -0.275", "H -1.590 3.284 -1.647"], "intermediate 1": ["F 0.914 -2.487 -1.443", "Si 0.496 -0.962 -1.031", "F 1.234 -0.415 -2.478", "O 1.551 -0.022 -0.123", "Si 2.880 0.864 -0.634", "O -0.971 -0.320 -1.499", "Si -1.434 0.461 -2.897", "F -1.470 1.656 2.039", "F -0.215 -1.570 0.383", "O 0.267 -1.826 3.086", "O 0.814 0.533 2.340", "O -2.649 0.163 0.613", "H 3.855 -0.010 -1.321", "H 2.469 1.984 -1.507", "H 3.477 1.400 0.610", "H -0.679 1.720 -3.078", "H -1.258 -0.421 -4.073", "H -2.872 0.769 -2.716", "H -3.437 0.583 0.230", "H -2.065 -0.080 -0.150", "H -0.029 -2.085 2.190", "H -0.517 -1.907 3.652", "H -0.061 1.025 2.257", "H 0.598 -0.389 2.764", "H 1.113 0.325 1.396", "H -2.012 1.009 1.393"], "saddle 2": ["F 0.016 -0.257 1.944", "Si -0.627 -1.168 0.762", "F -0.764 -2.786 0.921", "O -1.059 -0.458 -0.637", "Si -0.523 -0.073 -2.150", "O 1.094 -1.472 0.185", "Si 1.792 -2.930 -0.301", "F -2.159 -0.974 1.445", "F 1.166 2.621 0.528", "O -1.092 2.766 -0.203", "O 2.579 0.433 0.317", "O -2.853 1.706 1.496", "H -1.631 0.613 -2.850", "H -0.164 -1.312 -2.880", "H 0.660 0.813 -2.081", "H 1.980 -3.821 0.863", "H 0.931 -3.566 -1.319", "H 3.101 -2.556 -0.879", "H -2.727 0.736 1.516", "H 3.120 0.379 1.123", "H 0.155 2.675 0.219", "H -1.755 2.369 0.437", "H 2.045 1.272 0.391", "H 1.814 -0.546 0.266", "H -1.336 3.700 -0.298", "H -3.762 1.837 1.185"], "intermediate 2": ["F -3.118 1.727 0.052", "Si -1.813 0.790 -0.394", "F -0.763 1.967 0.029", "O -2.177 -0.438 0.625", "Si -3.331 -0.833 1.750", "O -0.343 -0.223 -0.889", "Si 0.090 -1.736 -0.247", "F 3.532 0.885 -1.709", "F -2.252 0.804 -1.952", "O 1.390 1.336 1.829", "O 1.049 0.785 -2.683", "O 3.468 0.224 0.587", "H -2.957 -2.163 2.279", "H -4.664 -0.895 1.108", "H -3.338 0.167 2.842", "H 1.344 -2.064 -0.960", "H -0.952 -2.734 -0.556", "H 0.336 -1.624 1.201", "H 3.497 0.587 -0.711", "H 0.265 0.185 -1.661", "H 0.702 1.617 1.199", "H 0.943 0.703 2.413", "H 1.045 0.240 -3.485", "H 1.990 0.827 -2.386", "H 3.395 -0.740 0.668", "H 2.666 0.606 1.051"], "saddle 3": ["F 2.166 -1.828 -2.188", "Si 1.005 -1.529 -1.091", "F 0.999 -2.980 -0.409", "O -0.203 -1.109 -2.056", "Si -1.844 -0.866 -2.171", "O -0.475 -1.194 0.548", "Si -1.088 -2.311 1.632", "F 2.643 3.011 0.173", "F 1.780 -0.394 -0.277", "O -0.627 1.354 1.012", "O 1.715 2.037 2.191", "O 0.272 2.545 -1.223", "H -2.221 0.385 -1.481", "H -2.139 -0.757 -3.617", "H -2.565 -2.019 -1.590", "H -2.126 -1.628 2.438", "H -0.012 -2.816 2.516", "H -1.675 -3.426 0.859", "H 2.295 2.594 1.033", "H -0.405 1.801 0.148", "H -1.487 1.703 1.293", "H -0.575 -0.209 0.763", "H 0.813 1.742 1.899", "H 2.185 1.230 2.456", "H 1.176 2.736 -0.898", "H 0.394 1.928 -1.961"], "the products' complex": ["F -2.104 0.355 -0.376", "Si -1.879 -1.094 0.374", "F -2.228 -1.872 -1.085", "O -0.354 -1.743 0.433", "Si 0.443 -2.793 -0.590", "O 0.293 1.334 -1.404", "Si 0.966 1.254 -2.930", "F -3.146 -1.845 1.071", "F -1.612 -0.256 1.826", "O 1.477 -0.409 2.065", "O 1.141 1.876 0.994", "O -1.116 2.421 2.071", "H 0.595 -2.201 -1.937", "H -0.272 -4.087 -0.670", "H 1.778 -2.996 0.017", "H 0.611 -0.028 -3.579", "H 2.424 1.355 -2.714", "H 0.489 2.382 -3.766", "H -1.071 2.694 3.001", "H 0.809 -0.946 1.578", "H 1.356 0.958 1.422", "H 2.331 -0.833 1.888", "H 0.888 1.688 0.033", "H -0.644 1.101 -1.255", "H 0.274 2.186 1.452", "H -1.448 1.498 2.082"], "saddle 4": ["F -0.468 0.595 -2.471", "Si -0.248 1.343 -0.989", "F 0.574 2.560 -1.756", "O -1.730 2.024 -0.742", "Si -3.229 2.030 -1.407", "O -0.512 -0.280 -0.284", "Si -0.847 -1.718 -1.104", "F 2.015 0.273 -1.337", "F 0.500 1.735 0.435", "O 3.257 -0.071 0.716", "O -0.450 -0.494 2.122", "O 1.919 -1.633 2.528", "H -4.081 2.932 -0.597", "H -3.812 0.665 -1.399", "H -3.185 2.525 -2.807", "H -0.983 -2.716 -0.019", "H 0.266 -2.092 -1.996", "H -2.118 -1.604 -1.847", "H -0.457 0.382 2.543", "H 2.803 -0.669 1.361", "H 2.527 0.115 -0.475", "H 4.118 -0.481 0.536", "H 1.897 -2.581 2.316", "H 0.430 -0.913 2.354", "H -0.474 -0.349 0.891", "H 2.286 -1.580 3.426"], "intermediate 3": ["F -0.008 -0.674 -1.706", "Si 1.233 0.318 -1.173", "F 1.196 1.177 -2.624", "O 1.154 -0.469 0.409", "Si 2.203 -0.316 1.678", "O -0.169 1.525 -0.550", "Si 0.034 3.126 -0.039", "F 2.463 -0.680 -1.712", "F 2.296 1.477 -0.528", "O -1.186 -3.772 -0.431", "O -2.512 0.370 -0.070", "O -1.037 -1.592 0.926", "H 2.074 0.996 2.355", "H 3.609 -0.513 1.252", "H 1.838 -1.381 2.646", "H 0.743 3.874 -1.093", "H 0.763 3.171 1.243", "H -1.342 3.641 0.138", "H -1.715 -0.935 0.590", "H -1.129 -2.452 0.380", "H -1.185 -3.594 -1.386", "H -1.999 -4.277 -0.270", "H -3.098 0.861 0.531", "H -1.070 1.107 -0.413", "H -3.048 0.171 -0.856", "H -0.108 -1.162 0.703"], "saddle 5": ["F 0.154 -0.748 -1.886", "Si 1.571 0.057 -1.527", "F 1.287 1.045 -2.817", "O 1.303 -0.293 0.122", "Si 2.348 -0.098 1.408", "O -0.457 2.022 -0.686", "Si -0.255 2.871 0.719", "F 2.581 -1.089 -2.093", "F 2.783 1.131 -1.055", "O -1.170 -3.660 0.142", "O -2.652 0.311 -0.608", "O -1.031 -1.182 0.780", "H 2.519 1.324 1.774", "H 3.662 -0.707 1.102", "H 1.714 -0.819 2.537", "H 1.047 3.564 0.604", "H -0.249 1.970 1.899", "H -1.340 3.870 0.902", "H -1.715 -0.650 0.257", "H -1.111 -2.171 0.515", "H -1.316 -3.786 -0.810", "H -1.904 -4.126 0.574", "H -3.445 0.649 -0.160", "H -1.248 1.441 -0.745", "H -2.965 -0.076 -1.442", "H -0.110 -0.849 0.492"], "intermediate 4": ["F -0.171 -3.053 0.374", "Si 0.704 -1.702 -0.131", "F 2.124 -2.580 -0.241", "O -0.950 -0.720 -0.022", "Si -1.991 -0.293 -1.285", "O 1.486 -0.198 -0.669", "Si 2.166 0.119 -2.147", "F 0.260 -2.005 -1.744", "F 0.954 -1.237 1.462", "O -0.760 2.279 1.737", "O -1.838 -0.181 2.375", "O 1.563 1.618 1.038", "H -3.040 0.526 -0.639", "H -2.584 -1.500 -1.893", "H -1.240 0.499 -2.275", "H 2.996 1.336 -1.961", "H 1.148 0.400 -3.185", "H 3.029 -0.996 -2.600", "H -2.793 -0.295 2.512", "H 0.586 1.902 1.299", "H -1.220 1.455 2.026", "H -1.280 2.617 0.991", "H 2.008 2.393 0.652", "H -1.407 -0.662 3.100", "H -1.282 -0.567 0.918", "H 1.531 0.845 0.308"], "intermediate 5": ["F 0.242 1.465 -0.479", "Si -0.595 0.192 -1.034", "F -1.777 1.188 -1.676", "O 0.695 -0.895 -0.298", "Si 1.622 -2.038 -1.137", "O -0.259 -0.533 -2.464", "Si -0.769 -0.473 -4.040", "F -1.660 -0.456 0.018", "F 1.982 1.954 2.487", "O -0.323 2.618 2.785", "O 1.085 -0.609 2.104", "O -1.453 0.142 2.795", "H 2.494 -2.615 -0.089", "H 2.443 -1.379 -2.171", "H 0.756 -3.086 -1.709", "H -2.206 -0.822 -4.125", "H 0.039 -1.468 -4.779", "H -0.543 0.880 -4.600", "H -2.025 -0.160 3.517", "H 0.886 -0.769 0.781", "H 1.015 2.274 2.596", "H -0.661 3.131 2.034", "H -0.836 1.769 2.787", "H -1.906 -0.100 1.968", "H 1.565 0.238 2.237", "H 0.189 -0.447 2.492"], "intermediate 6": ["F -2.303 1.243 -1.618", "Si -0.767 1.290 -0.966", "F -0.226 2.450 -2.035", "O -1.266 0.023 0.308", "Si -1.751 0.311 1.906", "O 0.921 1.291 -0.138", "Si 1.695 2.597 0.615", "F -0.225 0.025 -1.902", "F -1.198 2.450 0.182", "O -1.472 -2.367 -0.405", "O 2.027 -0.929 0.271", "O 1.038 -2.957 -1.290", "H -0.668 1.003 2.627", "H -3.005 1.090 1.927", "H -1.973 -1.039 2.467", "H 1.142 2.813 1.967", "H 1.519 3.793 -0.228", "H 3.117 2.202 0.701", "H 1.384 -3.844 -1.097", "H -1.350 -0.969 -0.036", "H -0.601 -2.650 -0.782", "H -2.118 -2.477 -1.120", "H 1.847 -1.205 1.184", "H 1.356 0.347 0.002", "H 1.691 -1.665 -0.298", "H 1.185 -2.827 -2.242"], "saddle 6": ["F 2.285 0.721 1.111", "Si 0.638 0.943 1.436", "F 0.853 0.867 3.090", "O 0.460 -0.863 1.326", "Si 1.612 -2.017 1.714", "O 0.419 0.992 -0.455", "Si 1.558 0.615 -1.653", "F 0.812 2.611 1.401", "F -1.027 1.061 1.528", "O -1.820 1.935 -1.371", "O -1.611 -1.769 0.488", "O -2.262 -0.784 -1.827", "H 2.279 -1.669 2.986", "H 0.862 -3.285 1.860", "H 2.614 -2.160 0.636", "H 2.028 -0.765 -1.443", "H 2.672 1.583 -1.617", "H 0.807 0.734 -2.922", "H -2.342 -1.561 1.093", "H -2.395 2.366 -0.717", "H -0.593 -1.279 0.909", "H -1.732 2.566 -2.104", "H -0.455 1.398 -0.769", "H -1.857 -1.377 -0.417", "H -1.637 -1.057 -2.517", "H -2.168 0.193 -1.766"]}, "run_times": ["search by a learned potential (OrbMol-v2) plus a model of solvation (26 atoms): 724 s on 32 vCPUs (AMD EPYC).", "convergence of saddles, with the descents to their ends, by B3LYP-D4 in C-PCM water, in PySCF, 10 runs (26 atoms): 189 to 2,352 s each on 8 vCPUs (AMD EPYC, Intel Xeon).", "relaxation of the lowest candidates by B3LYP-D4 in C-PCM water, in PySCF, 10 runs (26 atoms): 44 to 538 s each on 8 vCPUs (AMD EPYC, Intel Xeon).", "vibrations by B3LYP-D4 in C-PCM water, in PySCF, 15 runs (13 to 26 atoms): 110 to 1,461 s each on 16 vCPUs (AMD EPYC, Intel Xeon).", "def2-TZVPD single points in PySCF, in four functionals in SMD water, and in ωB97M-V also in C-PCM and a vacuum, 23 runs (2 to 26 atoms): 11 to 1,667 s each on 4 vCPUs (AMD EPYC, Intel Xeon).", "search by a learned potential (OrbMol-v2) plus a model of solvation, 3 runs (13 atoms): 125 to 165 s each on 16 vCPUs (AMD EPYC).", "relaxation of the lowest candidates by B3LYP-D4 in C-PCM water, in PySCF, 6 runs (2 to 13 atoms): 12 to 272 s each on 4 vCPUs (AMD EPYC).", "vibrations by B3LYP-D4 in C-PCM water, in PySCF, 5 runs (2 to 13 atoms): 7 to 180 s each on 4 vCPUs (AMD EPYC).", "search by a learned potential (OrbMol-v2) plus a model of solvation, 3 runs (2 to 9 atoms): 11 to 175 s each on 4 vCPUs (AMD EPYC)."]}